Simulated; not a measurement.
{"formula": "MgAgSb", "space_group": "I-4c2", "property": "point defect", "of": {"defect": "Cr on Mg's site"}, "method": {"name": "HSE06 supercell at one k-point, with the atoms held where r²SCAN left them after a search in PBEsol, and corrected for its size", "program": "VASP 6.6.1, with our DFT code for the band gap and the permittivities, and pydefect 0.10.1 for the correction", "known_error": "Twelve levels of V to Ni in five semiconductors, none an oxide or halide, lay 0.2 eV too near the valence band on average and up to 0.75."}, "notes": ["Charges from +4 to −2 were calculated, in a supercell of 96 atoms whose images lie 13.0 Å apart. There, at one mean-value k-point, away from Γ, VASP relaxed 40 defect structures with PBEsol, and then, with r²SCAN, the best at each charge that the defect held. A relaxation stops, often at its first step in the second functional, once it is predicted to gain under 4 meV more in the first or 8 meV in the second, and that gain is counted. One that runs out of steps may have up to 50 meV left. The size correction (after Kumagai and Oba) uses a static permittivity of 31 to 32 by axis.", "VASP then ran HSE06 on six of the defect's structures and on the perfect cell, with the atoms held. Those are the states that were stable in r²SCAN or might become so, with any other spin that lay lowest in PBEsol but that neither of the two could hold, and the hybrid hasn't tested any other charge. The valence-band top is the perfect cell's highest level, moved by r²SCAN's step from its k-point to the true top, and the gap of 0.3 eV is HSE06's by our DFT code. These values leave out spin–orbit coupling, which hardly changes the ground state's gap.", "Where Cr has a partly filled d or f shell, its levels are less sure, since its structures and spins come from semilocal functionals, and a hybrid too can misplace such a shell.", "Only the nearest neighbours are listed, so longer bonds may be left out."], "caution": "Some of these results are doubtful; see the notes after them.", "values": {"host_band_gap_eV": 0.3, "stable_charges": [0, -1], "transition_levels": [{"charges": "0/-1", "above_valence_band_eV": 0.28, "below_conduction_band_eV": 0.02}]}, "structure": {"cell": {"a": 9.221, "c": 12.653}, "sites": [["Mg", "16i", 0.0276, 0.2809, 0.1133], ["Ag", "4a", 0, 0, 0.25], ["Ag", "4b", 0, 0, 0], ["Ag", "8e", 0.2801, 0.2801, 0.25], ["Sb", "16i", 0.0267, 0.2661, 0.3832]], "relaxed_in": "r²SCAN", "starting_structure": "a measured one from the Crystallography Open Database"}, "ground_state": {"method": "r²SCAN", "program": "our DFT code", "energy_above_hull_meV_per_atom": 23, "magnetic_order": "none"}, "notes_on_the_results": {"notes": ["As the Fermi level rises through the gap, the defect's charge goes from 0 to −1. (0/−1) lies 0.28 eV above the valence-band top and 0.02 eV below the conduction-band bottom. No positive state was found to be stable in the gap (though the crossing (+1/0) lies only 0.05 eV inside the valence band).", "Counting from the valence-band top, the study from r²SCAN's energies, in the same gap, has no level in the gap.", "At a charge of 0, with four unpaired electrons and 91% of the atoms' spin on one Cr, it has 5 Sb at 2.90 to 3.32 Å and 4 Ag at 2.94 to 3.11 Å, where Mg had 4 Ag at 2.90 to 3.12 Å and 5 Sb at 2.96 to 3.42 Å. At a charge of −1, with five unpaired electrons and 94% of the atoms' spin on one Cr, it has 5 Sb at 2.91 to 3.49 Å and 4 Ag at 2.92 to 3.11 Å, where Mg had 4 Ag at 2.90 to 3.12 Å and 5 Sb at 2.96 to 3.42 Å.", "In HSE06 some of the charge is in a band at a charge of +4, +2 and −2, so those are left out.", "The level (0/−1) lies so near the conduction-band bottom that the charge −1 may not be stable.", "Another form of this crystal is 3 meV per atom lower, so this one may be unstable to a distortion that this supercell can't hold.", "The remaining notes are on the crystal's structure and ground state.", "In r²SCAN, a gap as narrow as this crystal's is often half the real one, or less."]}, "run_times": {"this_property": ["Our DFT code, r²SCAN single point (24 atoms, 16 k-points): 24 s on 4 vCPUs (Intel Xeon).", "Our DFT code, HSE06 single point with band energies, 3 runs (24 atoms, 3×3×3 k-mesh): from 3.2 min (bands at 4 k-points) to 5.4 min (bands at 10 k-points) on 32 vCPUs (Intel Xeon), summing to 14 min.", "Our DFT code, r²SCAN single point with band energies (24 atoms, 75 k-points, bands at 4 k-points): 71 s on 4 vCPUs (Intel Xeon).", "Our DFT code, r²SCAN DFPT Γ-point phonons, permittivity and Born charges with their ground state (24 atoms, 75 k-points, 8×8×8 k-mesh for the density and further k-points of its own for the field's response): 21 min on 16 vCPUs (Intel Xeon).", "pydefect, finite-size charge corrections, 46 runs: 1 to 3 s each on 4 vCPUs, summing to 1.8 min.", "Its runs, timed or not, include those on the perfect crystal, and the semilocal search for the defect's structures."]}}